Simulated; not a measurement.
{"fragment": "SiH4", "formula": "SiH4", "covered_by": "C6H6*, 3 in the cell, or 1.8 a nm²", "abbreviations": {"C6H6": "benzene, C6H6"}, "face": "tetragonal MoSi₂(112)", "about": "Part of a network of reactions for the thermal atomic layer deposition of MoSi2 on itself. The slab was cut from the crystal at rev-vdW-DF2's lattice (a = 3.215, c = 7.867 Å), and is 8.3 Å thick, with its lowest 57% of atoms held and Si outermost. In rev-vdW-DF2 it had the lowest surface energy of 19 endings of 9 low-index faces that aren't polar, each in its smallest cell, at chemical potentials midway between those of the film's equilibria with its two neighbouring solids. In rev-vdW-DF2's tests of this slab with Cl, CO and an adatom, a finer k-mesh than the energies' moved an energy of adsorption by up to 0.02 eV (1.8%), a wider cell (where the site was the same) by 0.03 eV (2.3%), and more held layers by 0.09 eV (7.4%), where the percentages are of those energies' mean size. Its outer atoms shift off their symmetric places, in patterns that lie within 0.02 eV a cell of one another. The film is taken to be this form of the crystal, though it may grow in another, or be amorphous.", "method": "Plane-wave PAW DFT in our DFT code. rev-vdW-DF2 made the structures and vibrations, from starts that learned potentials proposed, and r²SCAN+rVV10, optB88-vdW and RPBE are single points on those structures. optB88-vdW is close kin to rev-vdW-DF2, so their agreement shows little. RPBE has no dispersion, so it binds large fragments too weakly, to the slab and to each other. A star marks what is adsorbed. Energies are electronic, with no zero-point energy unless they say so. PET-MAD ran with D3 dispersion. The slab is Mo32Si80, with its lowest 64 atoms held, in a cell of 1.65 nm² by 25 Å, with a dipole correction. Its k-mesh is 2×2 shifted for structures and 2×2 shifted for energies, which are extrapolated from a Gaussian smearing of 0.2 eV. Each energy had a search for lower electronic states. rev-vdW-DF2's also tested for a magnet, and the other methods have spin only where it found one. In a bond or a structure the slab's atoms are marked (s) and the layer's (l), and z is from the slab's highest atom under the layer alone. Atoms count as bonded within 1.22 times the sum of their covalent radii plus 0.1 Å, and hollows of different stacking aren't told apart. Wavenumbers are with the slab held still, so by the reduced mass the stretch of a bond to one of its atoms is too low, by up to about half where that atom is much the lighter. The layer is held still too, so the stretch of a heavy atom's bond to one of its light atoms can be several times too low. The layer's copies are spectators, and whatever the equation names is added to them. Every structure has that same count, which stay whole on the slab but are arranged anew, and its energy is taken against the layer alone, as its own search arranged it, which needn't be the lowest way. What is added can squeeze the spectators into the rest of a small cell, which can cost more than on a wide face at this coverage. Only a metal atom that is added, bare or in a complex, may bond to spectators, and not if one of its ligands is their like. Any other bond to one counts as another species, and so as another step. Whether such a layer would form, or last at a process's temperature, isn't tested here.", "the_layer_alone_in_rev-vdW-DF2": {"copies_by_their_bonds": {"C to 1 Si (×2)": 3}}, "known_errors": ["Against 9 binding energies of H, O and small molecules on Ru, Rh and Ir, derived from measurements, the mean absolute error was 0.33 eV (29% of the mean size) in rev-vdW-DF2, 0.49 (43%) in r²SCAN+rVV10, 0.33 (29%) in optB88-vdW and 0.29 (25%) in RPBE. In rev-vdW-DF2, all of them were too strong. RPBE's error is mostly that of NH₃ and two alkanes, which it binds too weakly or not at all. In rev-vdW-DF2, 7 differences between them of over 0.2 eV (0.61 on average) were 25% off, and 100% had the right sign. So rev-vdW-DF2 missed our pass mark (0.2 eV and 25%, with differences under 50% off and 85% right in sign). Trends between faces are barely tested. No measured case had a halogen, a precursor or a large ligand, or was on Mo or a compound.", "That check is of clean faces. Among spectators only two values were checked, water's binding among O on Ru and CO's barrier to burning among O on Rh (with 0.44 of a layer, against the measured 0.5), and the mean absolute error was 0.18 eV (20% of the mean size) in rev-vdW-DF2, 0.33 (37%) in r²SCAN+rVV10, 0.18 (21%) in optB88-vdW and 0.27 (30%) in RPBE. These are too few for a pass.", "A lower arrangement may exist. A fragment that is no step's reactant has seldom had such a start.", "Of 161 random states and tops on covered faces, a search twice as long from another seed found one lower by over 0.1 eV for 29 (18%), by 1.12 eV at most, and only a higher one for 25. It found one for 1 of the 2 that had none.", "In 14 random cases with no spin in the narrower cells, VASP's r²SCAN+rVV10 gave the saddles' heights over their two ends within 0.008 eV of this program's on average (1.0% of their mean size), and 0.04 eV at worst."], "search": "The learned potential PET-MAD relaxed 112 starts, and then 64 changes to the lowest. The starts brought the free molecule down onto the layer or into a hole in it, or took its poses from the clean face, so a lower form may lie behind a barrier. Some were set aside, as a spectator rose out of contact with the slab (13 starts). Another learned potential relaxed the lowest again. DFT relaxed 4 of the proposed structures.", "reaction": "SiH4(g) → SiH4*", "its_energy_eV": {"covered": {"rev-vdW-DF2": -0.31, "r²SCAN+rVV10": -0.29, "optB88-vdW": -0.39, "RPBE": 0.15, "range": "0.54 eV, 189% of their mean size (0.10 eV without RPBE)", "signs": "differ, but only by RPBE's"}, "clean": {"rev-vdW-DF2": -0.23, "r²SCAN+rVV10": -0.22, "optB88-vdW": -0.28, "RPBE": 0.1}}, "rise_from_the_clean_face_eV": {"rev-vdW-DF2": -0.08, "r²SCAN+rVV10": -0.06, "optB88-vdW": -0.11, "RPBE": 0.05, "range": "0.16 eV, of values near zero (0.05 eV without RPBE)", "signs": "differ, but only by RPBE's"}, "in_rev-vdW-DF2": {"bonded": "it lies clear of the slab", "bonded_on_the_clean_face": "no bond to the slab", "bonds_to_the_slab_Å": "none, and the nearest contact is 3.30 Å", "own_bonds_Å": {"Si1–H2": 1.49, "Si1–H3": 1.49, "Si1–H4": 1.49, "Si1–H5": 1.49}, "bader_charge_e": -0.02, "bader_charges_e": {"Si1": 2.61, "H2": -0.66, "H3": -0.66, "H4": -0.66, "H5": -0.66}, "work_function_eV": {"the_layer_alone": 4.27, "with_it": 4.28}, "wavenumbers_cm-1": "35 49 65 102 152 160 862 873 878 932 939 2149 2161 2163 2166", "to_the_nearest_spectators_Å": ["Si1–H(l) 3.40", "Si1–H(l) 3.41", "H5–H(l) 4.18"], "structure_Å": "Si1 0.00 0.00 3.08; H2 0.31 0.33 4.50; H3 -1.44 0.27 2.81; H4 0.29 -1.44 2.83; H5 0.84 0.84 2.17; H(l) -1.84 2.76 2.33; H(l) 2.77 -1.84 2.33; H(l) 2.82 4.52 2.37"}, "notes": ["Some of the clean face's values are from a cell of another width."], "run_times": ["a search for a fragment's layers with the learned potential PET-MAD (172 atoms): 1,796 s on 16 vCPUs (AMD EPYC).", "anneals by molecular dynamics, and relaxations with a learned potential, and not DFT (148 atoms): 67 s on one shared H100.", "relaxations with a learned potential, and not DFT, 2 runs (148 to 153 atoms): 2 to 3 s each on one shared H100.", "rev-vdW-DF2 relaxation of a slab in our DFT code, 8 runs (148 to 153 atoms): 180 to 809 s each on 16 vCPUs (AMD EPYC, Intel Xeon).", "rev-vdW-DF2 single point on a slab in our DFT code, with a search for lower electronic states, 3 runs (148 to 153 atoms): 31 to 280 s each on 16 vCPUs (AMD EPYC).", "a search for a fragment's poses with the learned potential PET-MAD (117 atoms): 406 s on 16 vCPUs (Intel Xeon).", "a search for a fragment's poses among spectators with the learned potential PET-MAD (153 atoms): 1,240 s on 16 vCPUs (Intel Xeon).", "r²SCAN+rVV10 single point on a slab in our DFT code, with a search for lower electronic states, 2 runs (148 to 153 atoms): 110 to 119 s each on 16 vCPUs (AMD EPYC).", "optB88-vdW single point on a slab in our DFT code, with a search for lower electronic states, 2 runs (148 to 153 atoms): 32 to 46 s each on 16 vCPUs (AMD EPYC).", "RPBE single point on a slab in our DFT code, with a search for lower electronic states, 2 runs (148 to 153 atoms): 35 to 46 s each on 16 vCPUs (AMD EPYC, Intel Xeon).", "rev-vdW-DF2 force constants of an adsorbate by finite differences in our DFT code (153 atoms): 477 s on 16 vCPUs (AMD EPYC)."]}